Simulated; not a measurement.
{"reaction": "[WO₂(C₂HO₄)(C₂H₂O₄)(OH)(H₂O)] ⇌ [WO₂(C₂HO₄)(C₂O₄)(H₂O)]⁻ + H₂O + H⁺", "what": "Loss of a proton from W(VI) with 2 × oxalate, at a net charge of 0", "ligand": {"name": "oxalate", "as_a_neutral_molecule": "C₂H₂O₄", "SMILES_without_its_movable_protons,_and_with_its_donors_numbered": "[O-:1]C(=[O:2])C([O-:3])=[O:4]"}, "about": "An equilibrium in water at 25 °C and infinite dilution, of the sort that decides what wet etches, cleans and polishes dissolve and keep in solution. A complex here has one central atom, and is given in its lowest form found, with whatever number of bound waters that has. Ions and ligands are crossed to fill series, so many of these species would really precipitate, polymerise or react further, or form too slowly to be seen, and none of that is considered.", "series": ["Loss of a proton from M(VI) with 2 × oxalate, at a net charge of 0", "Loss of a proton from W(VI) with 2 × L, at a net charge of 0", "Loss of a proton from W(VI) with n × oxalate, at a net charge of 0", "Loss of a proton from W(VI) with 2 × oxalate, at a net charge of q"], "method": {"solvent": "There are two models of the water, both inside a continuum. The fuller one gives each solute 12 explicit outer waters, beyond any that are bound to its centre. The other has no outer waters. The continuum has no hydrogen bonds, and hydrates small or highly charged ions too weakly, so without outer waters a reaction that neutralises charge is often too favourable by many powers of ten.", "structures": "The learned potential OrbMol-v2, with a cheap continuum and corrections from DFT, searched the number of bound waters, the donors, the protons' places, the shape and the conformation. The lowest forms were then relaxed in B3LYP-D4 by PySCF, in C-PCM water with SMD's radii, with def2-SVP on H to F, def2-TZVP on heavier atoms (less the main groups' f functions), and diffuse functions on N, chalcogens and halogens. They were ranked by their free energy in ωB97M-V, the main method, less 8 kJ/mol for each bound water, which is our estimate of its gain from outer waters. The lowest was given outer waters, as were any close second and any likely form with one or two more bound waters, which may last only among outer ones. The lowest of those was then taken, by that method and the potential's vibrations, or by DFT's own where those were in doubt. It's used in every method. The model with no outer waters uses the form from which that cluster was begun, which needn't be its own lowest. Except under its clusters, a species is described below as it is with no outer waters.", "outer_waters": "The learned potential searched about 250 arrangements of the outer waters on that form, and B3LYP-D4 relaxed the whole of the likeliest cluster in which the solute keeps its protons and ligands. Its vibrations are from one-sided differences of DFT's forces, less the potential's estimate of their anharmonic error. A solute X has the chemical potential of X(H₂O)₁₂, less that of (H₂O)₁₂ at a twelfth of the liquid's concentration. One minimum so stands for the liquid's many arrangements. Bound waters may come off as it relaxes, which leaves more than 12 outer ones, and those further ones are subtracted at water's own chemical potential. The solute's conformation isn't searched again among the waters, so it may keep an inner hydrogen bond that they would really open. A free ligand, or an ion with only water's ligands, usually has the mean of two or three independent searches. Any CCSD(T) value with outer waters is ωB97M-V's, plus what CCSD(T) changes in the reaction without them, in which each proton is for this counted as H₃O⁺ less H₂O. There is none if a species has another form among the waters.", "free_energies": "All methods share the terms for nuclear motion: a rigid rotor with B3LYP-D4's unscaled harmonic vibrations, from differences of its forces, with Grimme's free-rotor entropy for modes under about 100 cm⁻¹. Small imaginary wavenumbers, which waters' nearly free turns often give, count as real. The terms include the spin's multiplicity and the symmetry number, which for a complex and its clusters is that of its donors on the nearest ideal polyhedron, halved if it's chiral and its ligand isn't. A linear complex has the whole molecule's, if that is larger. Other forms, conformers and orbital degeneracy aren't counted. Solutes are at 1 mol/L, and water is the pure liquid.", "stand_ins": "So it searched again, with a closed-shell element standing in for the centre, for the outer waters of [WO₂(C₂HO₄)(C₂H₂O₄)(OH)(H₂O)], and for the forms and outer waters of [WO₂(C₂HO₄)(C₂O₄)(H₂O)]⁻. DFT relaxed both results with the real element, and the second was taken if it was clearly lower or a new form.", "energies": "Final energies are single points by PySCF, in the def2-TZVPD basis with density fitting, in SMD's continuum of water at 25 °C, with SMD18's radii for Br and I and at least 2 Å for each metal. Elements past Kr have def2's scalar-relativistic core potentials, and there is no other relativity, no spin–orbit coupling and no counterpoise correction. The second continuum is C-PCM, with 1.2 times the van der Waals radii (1.32 Å for H, and at least 2.4 Å for metals) and no surface tensions. The values in a vacuum are on the same structures. There most ions with two or more negative charges don't bind their last electrons, which only the basis holds in.", "water": "With outer waters, a water molecule's chemical potential is the step from (H₂O)₁₂ to (H₂O)₁₃, by the means of about 16 searches of each. Without them, it's that of one molecule in the continuum, at 55.34 mol/L.", "protons": "With outer waters, the proton's chemical potential is calculated, as the step from (H₂O)₁₂ to H⁺(H₂O)₁₂. Without them it isn't calculated: its hydration free energy is −1112.5 kJ/mol, which Tissandier and colleagues derived from measurements (as given by Kelly, Cramer and Truhlar, J. Phys. Chem. B 111, 408).", "properties": "Charges, spins and Wiberg's bond orders are of ωB97M-V's orbitals in SMD, in intrinsic atomic orbitals that are built on the free atoms' Hartree–Fock orbitals. The frontier levels are that calculation's too, where the lowest empty one is often a diffuse state, and the dipole is about the centre of mass.", "tests": "Of 464 species that were searched again with twice the starts, 13 came out over 14 kJ/mol lower with outer waters, which is 2.5 powers of ten in a constant, and 13 as much higher. The largest fall was 25 kJ/mol. Of 925 searches of outer waters on ions that had several, 1 ended over 25 kJ/mol above their middle one, or the lower of two. Such a stray is left out, but wouldn't be noticed in a complex with a ligand, which nearly always has only one. In 189 reactions with no outer waters, ωB97M-V/def2-QZVPPD was 2.9 kJ/mol from the main method on average (4.2% of their free energies' mean size). In 189 reactions with no outer waters, ωB97M-V by Psi4 was 0.9 kJ/mol from the main method on average (1.3% of their free energies' mean size).", "runs": "The runs below include those on rival forms, whose warnings needn't apply to the forms that are used."}, "results": [{"model": "with 12 outer waters", "equation": "[WO₂(C₂HO₄)(C₂H₂O₄)(OH)(H₂O)] ⇌ [WO₂(C₂HO₄)(C₂O₄)(H₂O)]⁻ + H₂O + H⁺", "known_error": "Against 183 pKa values of complexes and oxoacids that were measured, or follow from measured constants, ωB97M-V's values with 12 outer waters were 1.6 powers of ten off on average (26% of their mean size), with a mean error of −0.3. The other methods' average misses were: PBE0-D3(BJ) 2.2, r²SCAN-D4 2.6, CCSD(T) 2.1 (on 81). Between like-charged cases that differ only in the ion or the ligand, the 1548 changes were off by 55% of their measured mean size, and 90% of the 1221 of a power of ten or more had the right sign. Within one oxidation state, the 563 changes were off by 80% of their measured mean size, and 85% of the 362 of a power of ten or more had the right sign. The check of ωB97M-V, whose marks were 2 powers of ten, 50% and 85%, was missed. For the 50 with this case's charges, the mean error was −1.0, with a standard deviation of 2.2. For the 2 with this ion, the mean error was +1.5. Too few have this ligand to give an error for those.", "scatter": "Independent searches of one solute's outer waters scatter by about 6 kJ/mol, which here is a standard deviation of about 1.4 in the value.", "pKa": {"ωB97M-V": -6.1, "PBE0-D3(BJ)": -5.9, "r²SCAN-D4": -5.6}, "agreement": "The 3 methods agree in sign, and span 0.5, or 8% of ωB97M-V's value. They share the structures and the model of the water, whose errors aren't in that spread."}, {"model": "with no outer waters", "equation": "[WO₂(C₂HO₄)(C₂H₂O₄)(OH)(H₂O)] ⇌ [WO₂(C₂HO₄)(C₂O₄)(H₂O)]⁻ + H₂O + H⁺", "known_error": "Against 184 pKa values of complexes and oxoacids that were measured, or follow from measured constants, ωB97M-V's values with no outer waters were 3.7 powers of ten off on average (61% of their mean size), with a mean error of −1.6. The other methods' average misses were: PBE0-D3(BJ) 3.7, r²SCAN-D4 3.6, LC-ωPBE-D3(BJ) 3.8, CCSD(T) 4.3 (on 98). Between like-charged cases that differ only in the ion or the ligand, the 1583 changes were off by 91% of their measured mean size, and 87% of the 1256 of a power of ten or more had the right sign. Within one oxidation state, the 564 changes were off by 118% of their measured mean size, and 85% of the 363 of a power of ten or more had the right sign. The check of ωB97M-V, whose marks were 2 powers of ten, 50% and 85%, was missed. For the 51 with this case's charges, the mean error was −1.4, with a standard deviation of 3.9. For the 2 with this ion, the mean error was +1.0. Too few have this ligand to give an error for those.", "pKa": {"ωB97M-V": -11.3, "PBE0-D3(BJ)": -8.3, "r²SCAN-D4": -8.7, "LC-ωPBE-D3(BJ)": -9.0}, "agreement": "The 4 methods agree in sign, and span 3.0, or 27% of ωB97M-V's value. They share the structures and the model of the water, whose errors aren't in that spread.", "in_another_continuum": {"ωB97M-V in C-PCM": -12.7}}], "free_energy's_parts_kJ_per_mol": {"ωB97M-V energy in a vacuum": 1268.2, "ωB97M-V SMD solvation": -141.3, "the protons' cited hydration": -1112.5, "B3LYP-D4 nuclear motion, with spin and symmetry": -78.9, "total with no outer waters": -64.5, "ωB97M-V change to the model with outer waters": 29.4, "total with 12 outer waters": -35.0}, "species": [{"species": "[WO₂(C₂HO₄)(C₂H₂O₄)(OH)(H₂O)]", "spin": "singlet", "coordination_number": 6, "shape": "distorted octahedral", "opposite_each_other": ["H₂O and O", "O and carboxyl O of C₂H₂O₄", "OH and carboxyl O of C₂HO₄"], "bonds_to_the_centre": [{"donor": "carboxyl O of C₂HO₄", "B3LYP-D4_lengths_Å": [2.054], "ωB97M-V_bond_orders": [0.48]}, {"donor": "carboxyl O of C₂H₂O₄", "B3LYP-D4_lengths_Å": [2.382], "ωB97M-V_bond_orders": [0.18]}, {"donor": "O", "B3LYP-D4_lengths_Å": [1.718, 1.754], "ωB97M-V_bond_orders": [1.77, 1.54]}, {"donor": "OH", "B3LYP-D4_lengths_Å": [1.895], "ωB97M-V_bond_orders": [0.88]}, {"donor": "H₂O", "B3LYP-D4_lengths_Å": [2.225], "ωB97M-V_bond_orders": [0.29]}], "ωB97M-V_charges_e": {"W": 2.07, "C₂H₂O₄": 0.03, "C₂HO₄": -0.56, "H₂O": 0.13, "O, on average": -0.66, "OH": -0.35}, "the_ligands'_movable_protons_are_on": {"carboxyl O": 3}, "most_positive_proton": {"on": "O", "ωB97M-V_charge_e": 0.447, "B3LYP-D4_bond_length_Å": 0.978}, "ωB97M-V_levels_eV": {"highest filled": -10.821, "lowest empty": -0.292}, "ωB97M-V_dipole_D": 13.54, "ωB97M-V_SMD_solvation_energy_kJ_per_mol": -143.7, "B3LYP-D4_zero_point_energy_kJ_per_mol": 348.6, "symmetry_number": 0.5, "searched": {"relaxations by the learned potential": 308, "constitutions ranked by DFT": 32, "forms that DFT began to relax": 9}, "other_forms": [{"form": "[WO₂(C₂HO₄)(C₂H₂O₄)(OH)]", "spin": "singlet", "shape": "octahedral", "donors": {"carboxyl O of C₂HO₄": 2, "carboxyl O of C₂H₂O₄": 1, "O": 2, "OH": 1}, "the_ligands'_movable_protons_are_on": {"carboxyl O": 3}, "free_energy_above_it_with_no_outer_waters_kJ_per_mol": {"ωB97M-V": -8.9, "PBE0-D3(BJ)": -6.9, "r²SCAN-D4": -3.7, "LC-ωPBE-D3(BJ)": -10.0}}, {"form": "[WO₂(C₂HO₄)₂(H₂O)]", "spin": "singlet", "shape": "octahedral", "donors": {"carboxyl O of C₂HO₄": 3, "H₂O": 1, "O": 2}, "the_ligands'_movable_protons_are_on": {"carboxyl O": 2}, "free_energy_above_it_with_no_outer_waters_kJ_per_mol": {"ωB97M-V": -8.5, "PBE0-D3(BJ)": -5.2, "r²SCAN-D4": -1.2, "LC-ωPBE-D3(BJ)": -9.3}}], "B3LYP-D4_atoms_Å": "W 0.000 0.000 0.000; O -0.811 -1.530 -4.706; C 0.462 -1.238 -4.533; O 1.342 -1.334 -5.355; C 0.730 -0.738 -3.099; O -0.191 -0.622 -2.291; O 1.972 -0.475 -2.867; O 1.628 -4.386 0.232; C 0.468 -4.404 -0.102; O -0.179 -5.516 -0.401; C -0.398 -3.123 -0.226; O 0.222 -2.040 0.067; O -1.569 -3.236 -0.582; O -2.109 -0.670 -0.229; O 1.695 0.221 -0.395; O -0.094 0.262 1.695; O -0.746 1.632 -0.607; H -0.967 -1.850 -5.617; H 2.062 -0.157 -1.904; H -1.104 -5.310 -0.649; H -2.199 -1.635 -0.447; H -2.638 -0.170 -0.875; H -0.652 1.889 -1.541", "forms_compared_with_outer_waters": {"about": "Each is from its own search, and as DFT left it. Their free energies are by ωB97M-V and the learned potential's vibrations, and are unsure by about 10 kJ/mol. ", "forms": [{"form": "[WO₂(C₂HO₄)(C₂H₂O₄)(OH)(H₂O)]", "spin": "singlet", "shape": "octahedral", "donors": {"carboxyl O of C₂H₂O₄": 1, "carboxyl O of C₂HO₄": 1, "H₂O": 1, "O": 2, "OH": 1}, "the_ligands'_movable_protons_are_on": {"carboxyl O": 3}, "free_energy_kJ_per_mol": 0}, {"form": "[WO₂(C₂HO₄)₂(H₂O)]", "spin": "singlet", "shape": "octahedral", "donors": {"carboxyl O of C₂HO₄": 3, "H₂O": 1, "O": 2}, "the_ligands'_movable_protons_are_on": {"carboxyl O": 2}, "free_energy_kJ_per_mol": 12}]}, "its_clusters_with_outer_waters": [{"hydrogen_bonds_given_to_the_outer_waters": 4, "hydrogen_bonds_taken_from_them": 4, "ωB97M-V_charge_on_them_e": 0.29, "B3LYP-D4_bonds_to_the_centre_Å": {"carboxyl O of C₂HO₄": [2.042], "carboxyl O of C₂H₂O₄": [2.387], "O": [1.722, 1.758], "OH": [1.901], "H₂O": [2.201]}, "ωB97M-V_chemical_potential_less_that_with_no_outer_waters_kJ_per_mol": -16.3}], "the_first_cluster's_B3LYP-D4_atoms_Å": "W 0.000 0.000 0.000; O 0.458 -1.804 -4.665; C 1.590 -1.321 -4.252; O 2.624 -1.238 -4.888; C 1.492 -0.808 -2.802; O 0.410 -0.797 -2.212; O 2.610 -0.368 -2.323; O 0.894 -4.405 1.485; C 0.371 -4.389 0.388; O 0.322 -5.431 -0.400; C -0.351 -3.116 -0.118; O 0.188 -2.016 0.270; O -1.373 -3.228 -0.793; O -1.994 -0.681 -0.635; O 1.736 0.282 0.012; O -0.467 0.378 1.613; O -0.556 1.553 -0.944; H 0.441 -2.127 -5.651; H 2.447 -0.053 -1.368; H -0.015 -5.246 -1.345; H -2.028 -1.643 -0.865; H -2.401 -0.153 -1.381; H -1.250 1.503 -1.647; O -1.346 -4.790 -6.513; H -0.832 -5.589 -6.319; H -1.737 -4.515 -5.643; O -2.126 -0.840 -7.110; H -2.848 -1.255 -7.606; H -1.357 -1.440 -7.230; O -0.195 -5.025 -2.896; H -0.987 -4.570 -3.291; H -0.060 -5.829 -3.419; O 2.150 -3.479 -2.425; H 1.363 -4.002 -2.677; H 2.819 -3.672 -3.114; O 4.088 -3.724 -4.482; H 3.752 -2.904 -4.887; H 3.921 -4.412 -5.144; O -1.058 3.756 0.760; H -0.885 3.012 0.147; H -1.162 4.526 0.182; O 0.071 -2.603 -7.025; H -0.384 -3.488 -6.911; H 0.794 -2.727 -7.659; O -2.309 -3.885 -4.129; H -3.168 -4.226 -3.775; H -2.386 -2.905 -4.165; O -2.608 0.917 -2.628; H -2.535 0.269 -3.382; H -3.464 1.363 -2.711; O -2.228 -1.077 -4.368; H -2.314 -0.946 -5.345; H -1.265 -1.188 -4.244; O -4.548 -4.978 -3.022; H -5.251 -4.336 -2.837; H -4.127 -5.162 -2.145; O -3.106 -5.467 -0.758; H -2.458 -4.732 -0.745; H -3.557 -5.417 0.099"}, {"species": "[WO₂(C₂HO₄)(C₂O₄)(H₂O)]⁻", "spin": "singlet", "coordination_number": 6, "shape": "distorted octahedral", "opposite_each_other": ["H₂O and O", "O and carboxyl O of C₂O₄", "carboxyl O of C₂HO₄ and carboxyl O of C₂O₄"], "bonds_to_the_centre": [{"donor": "carboxyl O of C₂HO₄", "B3LYP-D4_lengths_Å": [2.017], "ωB97M-V_bond_orders": [0.54]}, {"donor": "carboxyl O of C₂O₄", "B3LYP-D4_lengths_Å": [2.018, 2.138], "ωB97M-V_bond_orders": [0.57, 0.37]}, {"donor": "O", "B3LYP-D4_lengths_Å": [1.725, 1.734], "ωB97M-V_bond_orders": [1.74, 1.7]}, {"donor": "H₂O", "B3LYP-D4_lengths_Å": [2.34], "ωB97M-V_bond_orders": [0.21]}], "ωB97M-V_charges_e": {"W": 2.06, "C₂HO₄": -0.55, "C₂O₄": -1.28, "O, on average": -0.67, "H₂O": 0.1}, "the_ligands'_movable_protons_are_on": {"carboxyl O": 1}, "most_positive_proton": {"on": "O", "ωB97M-V_charge_e": 0.439, "B3LYP-D4_bond_length_Å": 0.98}, "ωB97M-V_levels_eV": {"highest filled": -10.355, "lowest empty": -0.151}, "ωB97M-V_dipole_D": 11.2, "ωB97M-V_SMD_solvation_energy_kJ_per_mol": -254.3, "B3LYP-D4_zero_point_energy_kJ_per_mol": 252.9, "symmetry_number": 0.5, "searched": {"relaxations by the learned potential": 616, "constitutions ranked by DFT": 64, "forms that DFT began to relax": 18}, "other_forms": [{"form": "[WO₂(C₂HO₄)(C₂O₄)]⁻", "spin": "singlet", "shape": "octahedral", "donors": {"carboxyl O of C₂HO₄": 2, "carboxyl O of C₂O₄": 2, "O": 2}, "the_ligands'_movable_protons_are_on": {"carboxyl O": 1}, "free_energy_above_it_with_no_outer_waters_kJ_per_mol": {"ωB97M-V": -12.8, "PBE0-D3(BJ)": -12.8, "r²SCAN-D4": -10.8, "LC-ωPBE-D3(BJ)": -14.6}}, {"form": "[WO(C₂O₄)₂(OH)]⁻", "spin": "singlet", "shape": "octahedral", "donors": {"carboxyl O of C₂O₄": 4, "OH": 1, "O": 1}, "free_energy_above_it_with_no_outer_waters_kJ_per_mol": {"ωB97M-V": -4.4, "PBE0-D3(BJ)": -4.9, "r²SCAN-D4": -7.7, "LC-ωPBE-D3(BJ)": -4.9}}], "B3LYP-D4_atoms_Å": "W 0.000 0.000 0.000; O 1.603 -4.327 -0.644; C 0.911 -3.999 -1.578; O 0.702 -4.773 -2.628; C 0.185 -2.630 -1.657; O 0.409 -1.867 -0.642; O -0.515 -2.386 -2.630; O -0.487 1.950 -0.174; C -0.162 2.661 -1.229; O -0.411 3.840 -1.372; C 0.593 1.816 -2.296; O 0.764 0.596 -1.906; O 0.962 2.306 -3.351; O -1.210 -0.324 1.199; O 1.460 0.183 0.899; O -1.771 -0.233 -1.512; H 0.111 -4.321 -3.266; H -1.540 -0.919 -2.179; H -2.591 -0.538 -1.089", "its_clusters_with_outer_waters": [{"hydrogen_bonds_given_to_the_outer_waters": 2, "hydrogen_bonds_taken_from_them": 8, "ωB97M-V_charge_on_them_e": -0.06, "B3LYP-D4_bonds_to_the_centre_Å": {"carboxyl O of C₂HO₄": [1.994], "carboxyl O of C₂O₄": [2.012, 2.116], "O": [1.732, 1.751], "H₂O": [2.286]}, "ωB97M-V_chemical_potential_less_that_with_no_outer_waters_kJ_per_mol": -3.0}], "the_first_cluster's_B3LYP-D4_atoms_Å": "W 0.000 0.000 0.000; O 0.283 -4.674 -0.041; C 0.097 -4.214 -1.153; O 0.151 -4.935 -2.238; C -0.334 -2.741 -1.347; O 0.009 -1.961 -0.362; O -0.986 -2.423 -2.326; O -0.170 1.942 -0.496; C 0.145 2.387 -1.693; O 0.092 3.546 -2.038; C 0.603 1.234 -2.631; O 0.600 0.098 -2.027; O 0.927 1.425 -3.795; O -1.027 0.084 1.415; O 1.603 0.098 0.651; O -1.955 -0.112 -1.178; H 0.234 -4.410 -3.130; H -1.913 -0.832 -1.841; H -2.734 -0.296 -0.585; O 0.679 -3.891 -4.490; H 1.582 -4.306 -4.498; H 0.871 -2.926 -4.460; O 3.188 -4.881 -3.987; H 3.167 -4.205 -3.270; H 2.924 -5.712 -3.533; O 0.286 -1.536 3.466; H -0.230 -0.986 2.846; H -0.373 -1.921 4.063; O 2.646 -2.896 -2.157; H 2.395 -2.155 -2.741; H 2.957 -2.521 -1.300; O -0.369 2.014 3.451; H -0.592 1.367 2.754; H 0.020 1.475 4.156; O 3.500 1.508 -1.092; H 2.882 1.026 -0.512; H 3.491 1.003 -1.918; O -3.764 -0.422 0.767; H -2.994 -0.300 1.355; H -4.063 -1.331 0.930; O 1.761 -3.439 2.049; H 1.224 -2.773 2.538; H 1.151 -3.816 1.385; O 2.075 -7.053 -2.581; H 2.547 -7.263 -1.761; H 1.352 -6.455 -2.307; O 1.770 -1.318 -4.411; H 2.402 -1.292 -5.145; H 1.460 -0.395 -4.306; O 3.448 -2.053 0.354; H 3.033 -1.174 0.412; H 2.898 -2.592 0.975; O -0.926 -4.673 -6.627; H -0.368 -4.399 -5.864; H -1.691 -5.112 -6.225"}], "run_times": ["a search by a learned potential (OrbMol-v2, with a cheap continuum), with single points and forces by B3LYP-D4 in C-PCM water in PySCF, 2 runs (25 to 26 atoms): 1,043 to 1,276 s each on 16 vCPUs (AMD EPYC).", "relaxation of the likeliest forms by B3LYP-D4 in C-PCM water, in PySCF, 3 runs (22 to 23 atoms): 599 to 706 s each on 16 vCPUs (AMD EPYC, Intel Xeon).", "a search by a learned potential (OrbMol-v2, with a cheap continuum), with single points by B3LYP-D4 in C-PCM water in PySCF (3 atoms): 18 s on 8 vCPUs (AMD EPYC).", "relaxation of the likeliest forms by B3LYP-D4 in C-PCM water, in PySCF (3 atoms): 17 s on 4 vCPUs (AMD EPYC).", "vibrations by B3LYP-D4 in C-PCM water, in PySCF (3 atoms): 5 s on 4 vCPUs (AMD EPYC).", "def2-TZVPD single points in PySCF, in four functionals in SMD water, and in ωB97M-V also in C-PCM and a vacuum, 4 runs (3 to 16 atoms): 11 to 1,162 s each on 4 vCPUs (AMD EPYC, Intel Xeon).", "def2-TZVPD single points in PySCF, in four functionals in SMD water, and in ωB97M-V also in C-PCM and a vacuum, 9 runs (19 to 23 atoms): 619 to 1,044 s each on 8 vCPUs (AMD EPYC).", "vibrations by B3LYP-D4 in C-PCM water, in PySCF, 6 runs (16 to 23 atoms): 453 to 1,071 s each on 16 vCPUs (AMD EPYC, Intel Xeon).", "a search for forms with more bound waters by a learned potential (OrbMol-v2, with a cheap continuum), with single points by B3LYP-D4 in C-PCM water in PySCF, 2 runs (22 to 23 atoms): 102 to 148 s each on 8 vCPUs (AMD EPYC).", "a search of outer waters by a learned potential (OrbMol-v2, with a cheap continuum), 5 runs (52 to 59 atoms): 886 to 2,170 s each on 32 vCPUs (AMD EPYC, Intel Xeon).", "relaxation with outer waters by B3LYP-D4 in C-PCM water, in PySCF, 8 runs (55 to 59 atoms): 643 to 1,968 s each on 32 vCPUs (AMD EPYC).", "a search of outer waters by a learned potential (OrbMol-v2, with a cheap continuum), with a closed-shell stand-in for the centre, 5 runs (52 to 59 atoms): 740 to 1,987 s each on 32 vCPUs (AMD EPYC, Intel Xeon).", "def2-TZVPD single points in PySCF, in three functionals in SMD water, 3 runs (55 to 59 atoms): 1,261 to 1,896 s each on 32 vCPUs (AMD EPYC).", "vibrations with outer waters by B3LYP-D4 in C-PCM water, in PySCF, 7 runs (55 to 59 atoms): 2,199 to 3,710 s each on 32 vCPUs (AMD EPYC, Intel Xeon).", "a search by a learned potential (OrbMol-v2, with a cheap continuum and a closed-shell stand-in for the centre), with single points and forces by B3LYP-D4 in C-PCM water in PySCF (25 atoms): 1,283 s on 16 vCPUs (AMD EPYC).", "relaxation with outer waters by B3LYP-D4 in C-PCM water, in PySCF, 2 runs (52 atoms): 1,552 to 3,254 s each on 16 vCPUs (AMD EPYC)."]}